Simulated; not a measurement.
{"formula": "ScN", "space_group": "Fm-3m", "property": "relaxed structure and ground state", "method": {"name": "LAK", "program": "VASP 6.6.1", "in_general": "The crystal is relaxed with density functional theory in VASP, a plane-wave PAW code, using LAK, a meta-GGA functional, with spin. DFT starts from a learned potential's guess (PET-MAD or PET-OMat) where that lies near the starting structure, and from the starting structure too where the guess goes far. A few collinear magnetic orders are tried wherever a moment survives, and the relaxation keeps the starting symmetry unless such an order lowers it. All this is at 0 K, for perfectly ordered crystals, without zero-point energy, spin–orbit coupling, a Hubbard U or long-range dispersion forces. VASP gives the energies, forces and stresses, and our own optimiser moves the atoms and the cell, with the stress corrected for the finite cutoff."}, "values": {"volume_Å3_per_atom": 11.6, "density_g_per_cm3": 4.22, "formation_energy_eV_per_atom": -2.056, "band_gap_eV": 0.55, "least_direct_gap_eV": 1.51, "magnetic_order": "none"}, "structure": {"cell": {"a": 4.528}, "sites": [["Sc", "4a", 0, 0, 0], ["N", "4b", 0.5, 0.5, 0.5]], "relaxed_in": "LAK", "starting_structure": "a measured one from the Crystallography Open Database", "before_relaxation": {"space_group": "Fm-3m", "cell": {"a": 4.5}, "sites": [["Sc", "4a", 0, 0, 0], ["N", "4b", 0.5, 0.5, 0.5]]}}, "measured": ["Measured at an unlisted temperature: a = 4.500 Å (Schuster and Bauer, Journal of the Less-Common Metals 109, 345, 1985; COD 1539297). The relaxed volume is 1.9% larger."], "notes_on_the_results": {"notes": ["Relaxed ScN: space group Fm-3m, 2 atoms in the primitive cell, 11.60 Å³ per atom, 4.22 g/cm³", "Neighbours: Sc has 6 N at 2.26 Å and 12 Sc at 3.20 Å [ScN₆ octahedron]. N has 6 Sc at 2.26 Å.", "Formation energy: −2.056 eV per atom, from hcp Sc (space group P6_3/mmc, ferromagnetic in LAK, unlike the real metal) and N₂ molecules.", "Magnetism: no moments survive from a start with parallel spins.", "Band gap (LAK): 0.55 eV, indirect, from Γ to X. The least direct gap is 1.51 eV, at X."]}, "run_times": {"this_calculation": ["VASP, LAK single point, 3 runs (2 atoms): from 24 s (6×6×6 k-mesh, spin-polarised, light settings) to 32 s (14×14×14 k-mesh) on 4 vCPUs (AMD EPYC), summing to 86 s.", "The learned potential PET-OMat, finite-difference Hessian to precondition DFT's relaxation (2 atoms): 8 s on 4 vCPUs (Intel Xeon).", "VASP, LAK relaxation (2 atoms, 432 k-points, 3 steps): 46 s on 4 vCPUs (AMD EPYC).", "VASP, LAK single point with band energies (2 atoms, 9×9×9 k-mesh, bands at 190 k-points): 72 s on 4 vCPUs (AMD EPYC).", "Together these used 14 vCPU-minutes."]}}